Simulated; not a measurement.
{"title": "A matched pair for the selective deposition of HfO₂: HfCl₄, with hexyne as the inhibitor, on Cu(111) and on hydroxylated Si₃N₄", "precursor": "HfCl₄ [hafnium tetrachloride]", "inhibitor": "hexyne [3-hexyne]", "co-reactant": "H₂O [water]", "series": ["Selective deposition: HfCl₄ [hafnium tetrachloride], after each inhibitor, on two surfaces. The first is bare Cu(111), and the second is β-Si₃N₄(0001) with 6.0 OH and 6.0 NH per nm²", "Selective deposition: HfCl₄ [hafnium tetrachloride], after hexyne [3-hexyne], on two surfaces. The first is bare Cu(111), and the second is each member in turn"], "method": "Plane-wave PAW DFT, on periodic slabs. Learned potentials quenched any glass and proposed the poses and paths, and r²SCAN+rVV10 refined the lowest, so it gives the structures, bond lengths and charges. The other functionals' energies are single points on those structures, with hybrids only where the slab has a gap. A lower pose or path may exist, and only a few sorts of first reaction were searched. On a layer those were up to three sorts at what is left of the surface, and one attack on the inhibitor.", "known_errors": "Such calculations failed our test of whether they predict a measured selectivity. A kinetic rule, which we fixed beforehand, turned their energies into a call of growth on one surface, on the other, or with no selectivity. It was right for 22 of 50 published cases (44%), where always saying “no selectivity” is right for 25. Of the 25 selective cases it got 6 and had 3 backwards, and it called 9 of the other 25 selective. Where all the functionals agreed it was right for 19 of 38. On 24 further cases it got 11, as does that same guess. This tests the slabs, the energies and that rule together, and says nothing of any one energy's accuracy. The simpler comparisons of rates that are given here weren't tested themselves, and neither they nor the methods' agreement should be read as a forecast of whether or where a film grows. Each surface is one small, ideal patch, which is taken to stay as it is. A rate is that of the most reactive site that was found, however scarce, so a face with few such sites can seem as reactive as one with many. Steps, grain boundaries, dirt, later reactions, the precursor's decomposition in the gas and the growth of nuclei are left out, so a ratio of first steps' rates isn't a film's selectivity. This method's transition states missed our check against measurements: r²SCAN+rVV10 put 18 of 19, mostly of small molecules on silicon and metals, lower against the gas than experiments do, and was off by 0.38 eV on average (76% of their mean size, or 3.7 decades in a rate at 250 °C), and rev-vdW-DF2 by 0.30 eV (59%). A second check judged r²SCAN+rVV10's mean errors by pass marks that we fixed beforehand. Its measurements are mostly of small molecules, and its desorptions mostly of weakly bound ones, near 200 K. The 55 free-energy barriers to desorption from metals were 22% off, mostly too high, which passes, but is no better than guessing one value for all (rev-vdW-DF2 was 30% off, mostly too low, and misses). Without Au and Ag r²SCAN+rVV10's error is 32%, which would miss. The 31 on bare oxides and graphite were 18% off, which passes (rev-vdW-DF2 was 29% off, and misses). The 20 prefactors of desorption were 1.5 decades off, mostly too high, which only just passes, but is no better than guessing one value for all. The 16 free-energy barriers to a first reaction on metals were 26% off, mostly too low, which misses (rev-vdW-DF2 was 26% off, mostly too low, and misses). The 14 free-energy barriers to a layer's decomposition on metals were 51% off, mostly too high, which misses, and is no better than guessing one value for all (rev-vdW-DF2 was 50% off, and misses). The worst was four times too high, in a perfect layer that left its fragments no free site, and 3 more layers gave no value. The 10 chances that a precursor reacts at a collision were 4.2 decades off, too high in 8, which misses, and is no better than guessing one value for all (rev-vdW-DF2 was 4.0 decades off, too high in 8, and misses). About half of those references are our estimates from the dose that saturates a face, whereas the calculation is for its best site. The 12 chances that H₂ or CH₄ reacts at a collision with a metal were 1.6 decades off, too high in 12, which passes (rev-vdW-DF2 was 1.0 decades off, too high in 10, and passes). The 43 full layers' densities were 27% off, which misses. On metals the outcome was right for 42 of 43 molecules that react on heating, and 18 of 27 that leave whole, which misses. Another 5 of its slowest cases hadn't ended. No rate was checked for a precursor of Mo, Ru or Hf, on a native oxide, or for any precursor on a layer. The hydroxylated Si₃N₄ slab isn't in its lowest form. The values here count from the slab as it was prepared, unless they say otherwise.", "definitions": "Energies are electronic ones, in eV, with no zero-point term. A binding energy, a top and a reaction energy count from the surface and the molecule apart, and are negative where they lie lower. A reaction's top is its highest saddle, or what stands in for one, and its products may lie higher still. Its barrier is that top above the whole molecule's bound state, as it's given. No barrier was searched between that state and the gas or a path's start, so the desorption barrier is taken as the binding's size. A reaction's values are those of the site where its path was followed, and its product may lie lower at another. A table of the fastest reaction's rates takes each method's own fastest at each temperature. But on a layer each reaction's way in from the gas was followed too, and gives the top where it's the harder step. A layer's loss counts from the intact layer, with any co-reactant apart. It's that of one of the better-held molecules, so a weaker one may go sooner, and the last ones later. A method that has no value for it is given r²SCAN+rVV10's in the fates. Those and the uptakes are a freshly dosed layer's, before any co-reactant. A star marks what is bound to the surface, and ·H a molecule or ligand that has taken up a hydrogen.", "rates": {"about": "Rates are by transition-state theory, from each named method's energies on r²SCAN+rVV10's structures, with a value for each temperature. The spread is the range of the methods' logarithms. rev-vdW-DF2 and optB88-vdW are close kin, so their agreement shows little. Gases are ideal, with their translation, rigid rotation, symmetry number and spin. Calculated vibrations are r²SCAN+rVV10's harmonic ones, of the whole molecule and of the surface's light atoms that it engages. A small imaginary one counts as real, and any under 50 cm⁻¹ is raised to that. Vibrations from the clean face are r²SCAN+rVV10's harmonic ones for the same sort of state without the inhibitor, so they leave out any entropy that crowding takes. Estimated vibrations come from a rule of ours, which turns a gas's rigid motions into soft vibrations and is fitted to calculated ones, so their prefactors are only typical ones. On 919 calculated states, most of them outside that fit, it misses the free energy's thermal part by 12% on average (about 13-fold in a rate at 280 °C), and by far more with bulky ligands, so it's shifted to match a like calculated state where there is one. Every site is taken to cover 0.2 nm², to match the calculated one, to ignore its neighbours and to trap each molecule that strikes it while it's empty. Desorption follows from that by detailed balance. “At once” marks a constant over kT/h, about 10¹³ s⁻¹, where this theory fails and no spread is given. A reaction's rate is how fast an unreacted site is converted for good, if that were its only reaction. A product can fall back until its by-product leaves, or until a further step uses it up, which is assumed to take a second. Only the time that a site spends unreacted is counted, so a rate can exceed that step's. A layer's group that leaves as a molecule counts as lost only once it's in the gas. An H atom that splits off an arriving molecule on a metal is assumed not to return. The rate includes the wait for a molecule, so it can't exceed the collisions, and methods that all reach that limit may still differ on the barrier. Tunnelling, other conformers and a weakly bound molecule's free gliding are left out, so the spread isn't the whole error. These are single steps on an ideal face, and not rates of growth.", "celsius": [150, 250, 350], "pressures_Pa": {"precursor": 10, "inhibitor": 100, "co-reactant": 100}}, "surfaces": {"Cu(111)": {"is": "bare Cu(111)", "work_function_eV": {"r²SCAN+rVV10": 4.93}}, "hydroxylated Si₃N₄": {"is": "β-Si₃N₄(0001) with 6.0 OH and 6.0 NH per nm²", "note": "The crystal's own narrow channels run straight through the slab, to its held back. Its lowest empty level lies at its back.", "slab's_band_edges_from_the_vacuum_eV": {"r²SCAN+rVV10": {"highest_filled": -6.61, "lowest_empty": -1.92}, "HSE06-D3(BJ)": {"highest_filled": -7.25, "lowest_empty": -2.17}}}}, "precursor_on_the_clean_surfaces": {"Cu(111)": {"cell": "0.88 nm², 64 atoms before the gas, 4×4 k-points and 510 eV", "whole_molecule": {"held_by": "4 bonds between its Hf and the face's Cu and 3 bonds between its Cl and the face's Cu", "shortest_distances_Å": {"its Hf to the face's Cu": 2.51, "its Cl to the face's Cu": 2.43}, "its_most_stretched_bond": "Hf–Cl, by 8%", "bader_charge_of_the_bound_molecule_e": -0.3, "binding_energy_eV": {"r²SCAN+rVV10": -1.24, "rev-vdW-DF2": -0.72, "optB88-vdW": -0.78, "spread": "0.52 eV (42%)"}, "vibrations": "calculated", "desorption": {"log10_prefactor_per_second_at_250_C": 16.5, "log10_rate_constant_per_second": {"r²SCAN+rVV10": [3.0, 5.6, 7.4], "rev-vdW-DF2": [9.2, 10.6, 11.6], "optB88-vdW": [8.5, 10.1, 11.1], "spread": [6.2, 5.0, 4.2]}}}, "fastest_reaction_by_r²SCAN+rVV10_at_250_C": {"equation": "HfCl₄ → HfCl₃* + Cl*", "doubts": ["Some of these results are doubtful; see the notes after them."], "sort": "scission of its Hf–Cl bond", "lengths_at_its_top_Å": {"Hf–Cl, parting": 2.95}, "bader_charge_of_the_gas's_atoms_at_its_end_e": -0.21, "barrier_eV": {"r²SCAN+rVV10": 0.13, "rev-vdW-DF2": 0.08, "optB88-vdW": 0.08, "spread": "0.05 eV (38%)"}, "top_eV": {"r²SCAN+rVV10": -1.11, "rev-vdW-DF2": -0.64, "optB88-vdW": -0.7, "spread": "0.47 eV (42%)"}, "reaction_energy_eV": {"r²SCAN+rVV10": -1.19, "rev-vdW-DF2": -0.71, "optB88-vdW": -0.77, "spread": "0.48 eV (40%)"}, "vibrations": "calculated", "log10_prefactor_per_second_at_250_C": 12.8, "notes_on_the_results": {"doubts": ["By r²SCAN+rVV10 at 250 °C its product mostly falls back, so its rate rests on the assumed further step, and would be higher if that is quicker, as when its parts move apart on the metal or one of them desorbs."]}}, "log10_rate_of_the_fastest_reaction_per_site_per_second": {"r²SCAN+rVV10": [0.0, -1.4, -3.1], "rev-vdW-DF2": [-4.6, -6.1, -7.0], "optB88-vdW": [-3.9, -5.5, -6.5], "spread": [4.6, 4.7, 3.9]}}, "hydroxylated Si₃N₄": {"cell": "1.50 nm², 150 atoms before the gas, 1×1 k-points and 540 eV", "doubts": ["Some of these results are doubtful; see the notes after them."], "whole_molecule": {"held_by": "1 bond between its Hf and the face's O and 4 hydrogen bonds between its Cl and the face's H", "shortest_distances_Å": {"its Hf to the face's O": 1.94, "its Cl to the face's H": 2.16}, "its_most_stretched_bond": "Hf–Cl, by 8%", "bader_charge_of_the_bound_molecule_e": -0.16, "binding_energy_eV": {"r²SCAN+rVV10": -1.52, "rev-vdW-DF2": -1.25, "optB88-vdW": -1.51, "HSE06-D3(BJ)": -1.66, "ωB97M-V": -1.65, "spread": "0.41 eV (27%)"}, "vibrations": "calculated", "desorption": {"log10_prefactor_per_second_at_250_C": 17.3, "log10_rate_constant_per_second": {"r²SCAN+rVV10": [0.6, 3.8, 5.9], "rev-vdW-DF2": [3.7, 6.3, 8.0], "optB88-vdW": [0.6, 3.8, 6.0], "HSE06-D3(BJ)": [-1.1, 2.4, 4.8], "ωB97M-V": [-1.1, 2.4, 4.8], "spread": [4.8, 3.9, 3.2]}}}, "fastest_reaction_by_r²SCAN+rVV10_at_250_C": {"equation": "O–H* + HfCl₄ → O–HfCl₃* + HCl", "doubts": ["Some of these results are doubtful; see the notes after them."], "sort": "exchange of its Cl with the face's O–H", "lengths_at_its_top_Å": {"O–H, parting": 1.01, "H–Cl, forming": 1.93, "Hf–O, forming": 2.29}, "barrier_eV": {"r²SCAN+rVV10": 1.61, "rev-vdW-DF2": 1.55, "optB88-vdW": 1.58, "HSE06-D3(BJ)": 1.68, "ωB97M-V": 1.64, "spread": "0.13 eV (8%)"}, "top_eV": {"r²SCAN+rVV10": 0.1, "rev-vdW-DF2": 0.3, "optB88-vdW": 0.07, "HSE06-D3(BJ)": 0.02, "ωB97M-V": -0.01, "spread": "0.31 eV (310%)"}, "reaction_energy_with_the_by_product_in_the_gas_eV": {"r²SCAN+rVV10": 0.27, "rev-vdW-DF2": 0.43, "optB88-vdW": 0.24, "HSE06-D3(BJ)": 0.17, "ωB97M-V": 0.06, "spread": "0.37 eV (137%)"}, "the_same_with_the_product_settled_to_a_lower_form_which_the_rates_do_not_use_eV": {"r²SCAN+rVV10": -0.07, "rev-vdW-DF2": -0.03, "optB88-vdW": -0.2, "HSE06-D3(BJ)": -0.26, "ωB97M-V": -0.2, "spread": "0.23 eV"}, "desorption_barrier_of_the_by_product_eV": {"r²SCAN+rVV10": 0.41, "rev-vdW-DF2": 0.35, "optB88-vdW": 0.41, "HSE06-D3(BJ)": 0.4, "ωB97M-V": 0.39, "spread": "0.06 eV (15%)"}, "vibrations": "calculated", "log10_prefactor_per_second_at_250_C": 12.3, "notes_on_the_results": {"doubts": ["Another proposed path, which might be lower, came to nothing in DFT.", "A path with a saddle 0.22 eV lower was passed over, for its poorer product or its other stages."]}}, "log10_rate_of_the_fastest_reaction_per_site_per_second": {"r²SCAN+rVV10": [-6.3, -2.9, -2.2], "rev-vdW-DF2": [-5.7, -4.3, -3.8], "optB88-vdW": [-5.9, -2.6, -2.0], "HSE06-D3(BJ)": [-7.1, -3.4, -1.7], "ωB97M-V": [-6.6, -3.0, -1.3], "spread": [1.4, 1.7, 2.5]}, "other_reactions": [{"equation": "N–H* + HfCl₄ → N–HfCl₃* + HCl", "doubts": ["Some of these results are doubtful; see the notes after them."], "r²SCAN+rVV10": {"top_eV": 1.1, "reaction_energy_with_the_by_product_in_the_gas_eV": 0.58, "the_same_with_the_product_settled_to_a_lower_form_which_the_rates_do_not_use_eV": 0.41}, "notes_on_the_results": {"doubts": ["Another proposed path, which might be lower, came to nothing in DFT.", "A stretch of its way has no located saddle, and a higher one may lie there."]}}], "notes_on_the_results": {"doubts": ["One of the face's protons moved to, or well towards, another atom under the bound molecule. The binding includes that, and no barrier to it was searched for."]}}}, "inhibitor_on_the_clean_surfaces": {"Cu(111)": {"cell": "0.88 nm², 64 atoms before the gas, 4×4 k-points and 510 eV", "whole_molecule": {"held_by": "6 bonds between its C and the face's Cu", "shortest_distances_Å": {"its C to the face's Cu": 2.06}, "its_most_stretched_bond": "C–C, by 14%", "bader_charge_of_the_bound_molecule_e": -0.64, "binding_energy_eV": {"r²SCAN+rVV10": -1.9, "rev-vdW-DF2": -1.41, "optB88-vdW": -1.36, "spread": "0.54 eV (28%)"}, "vibrations": "calculated", "desorption": {"log10_prefactor_per_second_at_250_C": 18.7, "log10_rate_constant_per_second": {"r²SCAN+rVV10": [-3.5, 0.7, 3.6], "rev-vdW-DF2": [2.3, 5.4, 7.5], "optB88-vdW": [3.0, 6.0, 8.0], "spread": [6.5, 5.3, 4.4]}}}, "fastest_reaction_by_r²SCAN+rVV10_at_250_C": {"equation": "hexyne → C₆H₉* + H*, by C–H scission", "doubts": ["Some of these results are doubtful; see the notes after them."], "sort": "scission of one of its C–H bonds", "lengths_at_its_top_Å": {"C–H, parting": 1.68}, "bader_charge_of_the_gas's_atoms_at_its_end_e": -0.85, "barrier_eV": {"r²SCAN+rVV10": 1.2, "rev-vdW-DF2": 1.21, "optB88-vdW": 1.3, "spread": "0.10 eV (8%)"}, "top_eV": {"r²SCAN+rVV10": -0.71, "rev-vdW-DF2": -0.2, "optB88-vdW": -0.06, "spread": "0.65 eV (92%)"}, "reaction_energy_eV": {"r²SCAN+rVV10": -1.31, "rev-vdW-DF2": -0.74, "optB88-vdW": -0.63, "spread": "0.68 eV (52%)"}, "vibrations": "calculated", "log10_prefactor_per_second_at_250_C": 13.7, "notes_on_the_results": {"doubts": ["By r²SCAN+rVV10 at 250 °C its H could return within a second, so its rate holds only if that H is carried off.", "Its reaction energy is that of a lower form of the product, to which no way was calculated."]}}, "log10_rate_of_the_fastest_reaction_per_site_per_second": {"r²SCAN+rVV10": [1.2, 3.6, 5.0], "rev-vdW-DF2": [1.0, 3.1, 2.9], "optB88-vdW": [0.0, 1.9, 1.7], "spread": [1.2, 1.7, 3.3]}}, "hydroxylated Si₃N₄": {"cell": "1.50 nm², 150 atoms before the gas, 1×1 k-points and 540 eV", "whole_molecule": {"held_by": "no bond or hydrogen bond, going by distances", "shortest_distances_Å": {"its C to the face's H": 2.1}, "bader_charge_of_the_bound_molecule_e": 0.05, "binding_energy_eV": {"r²SCAN+rVV10": -0.65, "rev-vdW-DF2": -0.57, "optB88-vdW": -0.75, "HSE06-D3(BJ)": -0.67, "ωB97M-V": -0.69, "spread": "0.18 eV (28%)"}, "vibrations": "calculated", "desorption": {"log10_prefactor_per_second_at_250_C": 16.9, "log10_rate_constant_per_second": {"r²SCAN+rVV10": [10.4, 11.7, 12.5], "rev-vdW-DF2": [11.4, 12.5, "at once"], "optB88-vdW": [9.2, 10.7, 11.7], "HSE06-D3(BJ)": [10.2, 11.5, 12.3], "ωB97M-V": [10.0, 11.3, 12.2], "spread": [2.2, 1.8, null]}}}, "fastest_reaction_by_r²SCAN+rVV10_at_250_C": {"equation": "O–H* + hexyne → O–(hexyne·H)*", "doubts": ["Some of these results are doubtful; see the notes after them."], "sort": "addition of the face's O–H across its C≡C bond", "lengths_at_its_top_Å": {"O–H, parting": 1.65, "H–C, forming": 1.17, "C–O, forming": 2.39}, "bader_charge_of_the_gas's_atoms_at_its_end_e": 0.62, "barrier_eV": {"r²SCAN+rVV10": 1.84, "rev-vdW-DF2": 1.69, "optB88-vdW": 1.73, "HSE06-D3(BJ)": 1.99, "ωB97M-V": 2.1, "spread": "0.41 eV (22%)"}, "top_eV": {"r²SCAN+rVV10": 1.19, "rev-vdW-DF2": 1.12, "optB88-vdW": 0.98, "HSE06-D3(BJ)": 1.32, "ωB97M-V": 1.41, "spread": "0.43 eV (36%)"}, "reaction_energy_eV": {"r²SCAN+rVV10": -1.48, "rev-vdW-DF2": -1.39, "optB88-vdW": -1.52, "HSE06-D3(BJ)": -1.54, "ωB97M-V": -1.47, "spread": "0.15 eV (10%)"}, "vibrations": "calculated", "log10_prefactor_per_second_at_250_C": 12.6, "notes_on_the_results": {"doubts": ["Its reaction energy is that of a lower form of the product, to which no way was calculated."]}}, "log10_rate_of_the_fastest_reaction_per_site_per_second": {"r²SCAN+rVV10": [-12.9, -10.3, -8.5], "rev-vdW-DF2": [-12.1, -9.6, -7.9], "optB88-vdW": [-10.5, -8.3, -6.8], "HSE06-D3(BJ)": [-14.4, -11.5, -9.5], "ωB97M-V": [-15.6, -12.4, -10.3], "spread": [5.1, 4.1, 3.5]}, "other_reactions": [{"equation": "N–H* + hexyne → N–(hexyne·H)*", "doubts": ["Its top is the highest structure on the lowest way through all that DFT's search calculated, and may be no true saddle."], "r²SCAN+rVV10": {"top_eV": 1.79, "reaction_energy_eV": -0.41}}]}}, "inhibitor_layers": {"Cu(111)": {"form": "a layer of C₆H₉ from hexyne, held by C–Cu bonds (hexyne → C₆H₉* + ½ H₂)", "molecules_in_the_cell": 4, "molecules_per_nm2": 2.7, "height_Å": 4.5, "bonds_to_the_face": {"C–Cu": {"for_each_molecule": 7.0, "mean_Å": 2.12}}, "share_of_the_face_hidden_from_above": 0.88, "widest_opening_from_above_Å": 2.2, "widest_opening_with_one_missing_Å": 3.4, "energy_of_adding_the_first_eV": {"r²SCAN+rVV10": -0.95, "rev-vdW-DF2": -0.55, "optB88-vdW": -0.5, "spread": "0.45 eV (47%)"}, "loss_by_H₂O": {"equation": "C₆H₉* + H₂O → hexyne + OH*", "doubts": ["Some of these results are doubtful; see the notes after them."], "top_eV": {"r²SCAN+rVV10": 0.21, "rev-vdW-DF2": 0.33, "optB88-vdW": 0.29, "spread": "0.12 eV (57%)"}, "reaction_energy_with_the_by_product_in_the_gas_eV": {"r²SCAN+rVV10": 0.67, "rev-vdW-DF2": 0.56, "optB88-vdW": 0.51, "spread": "0.16 eV (24%)"}, "vibrations": "calculated", "log10_rate_per_molecule_per_second": {"r²SCAN+rVV10": [-1.1, -0.1, 0.2], "rev-vdW-DF2": [-1.7, -1.1, -0.7], "optB88-vdW": [-1.3, -0.7, -0.4], "spread": [0.6, 1.0, 0.9]}, "notes_on_the_results": {"doubts": ["A stretch of its way has no located saddle, and a higher one may lie there.", "The layer is crowded, in that its weakest molecule gains 0.4 eV less than a lone one in r²SCAN+rVV10. Any one molecule's loss can relieve that, so a fast loss may only thin the layer."]}}}, "hydroxylated Si₃N₄": {"no_layer": "No layer was built, since by r²SCAN+rVV10 the whole molecule leaves within a second even at 100 °C, and no reaction that was found would leave a lasting product within an hour at 1 kPa and up to 400 °C."}}, "precursor_on_a_full_layer": {"Cu(111)": {"note": "These take the layer as given, though r²SCAN+rVV10 doesn't show it to stay at 150 °C.", "cell": "1.48 nm², with 168 atoms in the slab and its layer, 2×2 k-points and a cutoff of 510 eV", "doubts": ["Some of these results are doubtful; see the notes after them."], "not_searched": ["No attack on the inhibitor was searched, since none of the usual sorts suits it and this precursor."], "whole_molecule": {"held_by": "bonding of its Hf to an inhibitor's C and bonding of its Cl to the face's Cu", "shortest_distances_Å": {"its Cl to the face's Cu": 2.57, "its Hf to an inhibitor's C": 2.31}, "height_of_its_Hf_above_the_undisturbed_layer's_highest_heavy_atom_Å": 0.2, "bader_charge_of_the_bound_molecule_e": -0.2, "binding_energy_eV": {"r²SCAN+rVV10": -0.96, "rev-vdW-DF2": -0.65, "optB88-vdW": -0.9, "spread": "0.31 eV (32%)"}, "vibrations": "estimated", "desorption": {"log10_prefactor_per_second_at_250_C": 16.8, "log10_rate_constant_per_second": {"r²SCAN+rVV10": [6.1, 8.2, 9.5], "rev-vdW-DF2": [9.8, 11.2, 12.1], "optB88-vdW": [6.9, 8.8, 10.1], "spread": [3.7, 3.0, 2.6]}}}, "fastest_reaction_by_r²SCAN+rVV10_at_250_C": {"equation": "HfCl₄ → HfCl₃* + Cl*", "doubts": ["Some of these results are doubtful; see the notes after them."], "sort": "scission of its Hf–Cl bond", "lengths_at_its_top_Å": {"Hf–Cl, parting": 3.48}, "barrier_eV": {"r²SCAN+rVV10": 0.41, "rev-vdW-DF2": 0.41, "optB88-vdW": 0.45, "spread": "0.04 eV (10%)"}, "top_eV": {"r²SCAN+rVV10": -0.56, "rev-vdW-DF2": -0.24, "optB88-vdW": -0.44, "spread": "0.32 eV (57%)"}, "reaction_energy_eV": {"r²SCAN+rVV10": -0.68, "rev-vdW-DF2": -0.35, "optB88-vdW": -0.53, "spread": "0.33 eV (49%)"}, "vibrations": "from the clean face and estimated", "log10_prefactor_per_second_at_250_C": 13.1, "notes_on_the_results": {"doubts": ["By r²SCAN+rVV10 at 250 °C its product mostly falls back, so its rate rests on the assumed further step, and would be higher if that is quicker.", "The search moved inhibitors by up to 1.9 Å across the face, and the energies include that. No barrier to those moves was calculated, so the layer may block more than this shows."]}}, "log10_rate_of_the_fastest_reaction_per_site_per_second": {"r²SCAN+rVV10": [-5.0, -6.4, -7.3], "rev-vdW-DF2": [-8.9, -9.6, -9.9], "optB88-vdW": [-6.8, -7.8, -8.5], "spread": [3.9, 3.2, 2.6]}, "notes_on_the_results": {"doubts": ["The search moved inhibitors by up to 1.9 Å across the face, and the energies include that. No barrier to those moves was calculated, so the layer may block more than this shows."]}}}, "precursor_on_a_layer_with_one_molecule_missing": {"Cu(111)": "Its search failed, or found no lasting reaction though the full layer's did, so no value is given."}, "comparison": {"about": "These are calculated steps on ideal slabs, and no forecast of whether or where a film grows, even where the methods agree. A rule that we built on such steps called 22 of 50 published cases of selective deposition rightly (44%), where always saying “no selectivity” gets 25. What follows comes from the same states as the rates above. The precursor's uptake is how often an empty site gains it for at least a second. Where the bound molecule stays that long, every collision is assumed to count, less any that a calculated saddle before that state turns back. Otherwise it's the collisions times the chance of its likeliest reaction that leaves its central atom there. It has a range where a product can fall back or carry that atom off, or where the whole molecule, if it ignored its neighbours, would fill most sites but leaves within a second, as the further step that uses that state up takes a second or no time. Where r²SCAN+rVV10 has a by-product leave within that second, its calculated exit is the further step, and gives no range. By our own criterion the inhibitor stays where a lone molecule takes the layer's form within 100 s at 100 Pa, and then can't return to the gas within a second. A form that loses an H to a metal, or an acidic one to a bare metallic nitride's N or a metal's adsorbed O (whose hop to the metal is assumed), stays instead unless it's over 0.2 eV uphill in free energy, with that H adsorbed or gone as H₂ at 0.1 Pa, and always where we lack the H's energy. The layer is then taken to be complete, unless heat removes one of its molecules, or takes one over the top of a scission on a metal (other than a β hydrogen's), within a second, which may only thin it, and the precursor then has no rate. Nor has it where a form that wouldn't last crosses such a top, or loses one of two fragments other than H, sooner than it returns to the gas. Otherwise, where no form stays the surface is taken to be clean, though a few molecules may still break there, and where only another form does, whose layer wasn't calculated, the precursor has no rate. A layer is full by our own cut-off on what a further molecule gains, and a missing molecule's site is as it was before the inhibitor came. Further bonds, cross-links and reactions of a molecule's leftover ligands are left out, and only a few sorts of loss were searched. A form that has given off a by-product is assumed not to return, though on a hydroxylated oxide it might, by taking a neighbouring OH's proton.", "the_inhibitor's_fate": {"Cu(111)": {"note": "These leave out its decomposition, which has no calculated rate.", "r²SCAN+rVV10": ["stays in another form", "stays unless it decomposes", "stays unless it decomposes"], "rev-vdW-DF2": ["stays but may not fill its layer", "stays but may not fill its layer", "stays only if its by-product can't return"], "optB88-vdW": ["stays but may not fill its layer", "stays only if its by-product can't return", "stays only if its by-product can't return"]}, "hydroxylated Si₃N₄": {"r²SCAN+rVV10": ["reacts too slowly to stay", "reacts too slowly to stay", "reacts too slowly to stay"], "rev-vdW-DF2": ["reacts too slowly to stay", "reacts too slowly to stay", "reacts too slowly to stay"], "optB88-vdW": ["reacts too slowly to stay", "reacts too slowly to stay", "reacts too slowly to stay"], "HSE06-D3(BJ)": ["reacts too slowly to stay", "reacts too slowly to stay", "reacts too slowly to stay"], "ωB97M-V": ["reacts too slowly to stay", "reacts too slowly to stay", "reacts too slowly to stay"]}}, "log10_of_the_precursor's_uptake_on_Cu(111)_over_that_on_hydroxylated Si₃N₄": {"without the inhibitor": {"r²SCAN+rVV10": ["-3.0 to 6.8", "-5.5 to 6.5", "-0.9 to 6.2"], "rev-vdW-DF2": ["-8.8 to 9.2", "-1.8 to 8.4", "-3.3 to 7.7"], "optB88-vdW": ["-8.1 to 6.5", "-9.6 to 6.2", "-4.6 to 6.0"], "spread": [5.8, 7.8, 3.7]}}, "at_250_C": {"the inhibitor": "By r²SCAN+rVV10, on Cu(111) the inhibitor stays unless it decomposes, and on hydroxylated Si₃N₄ it reacts too slowly to stay. On Cu(111) the layer's form lasts only if the H that it loses is carried off. On Cu(111) H₂O removes a better-held molecule of the layer in very roughly 10^0 s (C₆H₉* + H₂O → hexyne + OH*, +0.7 eV), which may only thin it, as it's crowded. What that leaves can differ from the calculated gap. On Cu(111) no rate is given for the layer's loss by heat.", "without the inhibitor": "By r²SCAN+rVV10, on Cu(111) the precursor is taken up by reacting (HfCl₄ → HfCl₃* + Cl*), at about 10^-1 s⁻¹, or at about 10^4 s⁻¹ if that product, which can fall back, is used up at once. On hydroxylated Si₃N₄ the precursor is taken up by reacting (O–H* + HfCl₄ → O–HfCl₃* + HCl), at about 10^-2 s⁻¹, or at about 10^4 s⁻¹ if the whole molecule, which fills most sites but leaves within a second, is used up at once. On hydroxylated Si₃N₄ that reaction may have an easier way than the one that is given, so the rate may be too low. Its calculated uptake is left undecided between the two by all 3 methods."}}, "run_times": {"about": "Measured hours of all the calculations that this pair draws on, most of which other records share. A card is a GPU.", "programs": ["dft", "dft", "PET-MAD-S 1.6.0", "dft-python", "simple-dftd3 1.7"], "r²SCAN+rVV10": {"core_hours": 708.51, "card_hours": 0.03}, "rev-vdW-DF2": {"core_hours": 99.85}, "optB88-vdW": {"core_hours": 97.76}, "HSE06-D3(BJ)": {"core_hours": 2.75, "card_hours": 0.09}, "ωB97M-V": {"core_hours": 5.56, "card_hours": 0.2}, "searches, and other runs": {"core_hours": 361.23, "card_hours": 0.25}}}